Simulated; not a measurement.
{"property": "hyperfine couplings of a paramagnetic defect, as ESR and ENDOR would see them", "host": "zircon, ZrSiO₄", "formula": "ZrSiO4", "defect": "La on a site of Zr next to Y on a site of Zr", "symbol": "La_Zr–Y_Zr", "charge": -1, "spin_S": "1/2", "method": "Every coupling is calculated by DFT, and not measured, in the plane-wave PAW program VASP 6.6.1 (a patched build), with the tensors as in Szász, Hornos, Marsman and Gali (Phys. Rev. B 88, 075202). Each is under its method's name: the screened hybrid HSE06; DD-PBE0, an unscreened hybrid with a share of 1/ε∞ = 0.257 of exact exchange (with ε∞ from r²SCAN in our DFT code); the meta-GGA r²SCAN; or the GGA PBEsol. With less exact exchange a trapped carrier tends to spread further. The cell has 180 sites, on r²SCAN's lattice from our DFT code, with the Γ point alone, a cutoff of 400 eV and the PAW files La_GW, O, Si_GW, Y_sv and Zr_sv_GW. The starting structure and the spin came from an earlier search over sites, shapes and spins, in r²SCAN and HSE06 in our DFT code. HSE06 relaxed it at that spin, aiming at forces under 0.05 eV/Å. Each method was then made self-consistent at that one structure and spin, from HSE06's orbitals. The contact term includes VASP's perturbative term for the core's polarisation at O, which VASP finds with a GGA's potential in every method. It leaves out the frozen core's polarisation at La, Si, Y and Zr. No quadrupole coupling is given for La, as the field gradient there depends too much on the PAW file or on spin–orbit coupling. The calculation is scalar-relativistic, with no spin–orbit coupling, and so has no g shift and no orbital term. It has no vibrations either. Nuclear spins, moments and abundances are from EasySpin's table, after Stone (IAEA INDC(NDS)-0658 and 0650).", "lab_check": "For nuclei other than transition-metal guests' own, the method passed its check against 73 measured couplings of 45 centres: HSE06's median error in a coupling's size was 7%, with 65 within 30%. DD-PBE0's was 7%, r²SCAN's 10% and PBEsol's 19%. HSE06's median error in 16 measured quadrupole couplings' sizes was 8%, and 58 of 71 centres had the point group of their source's model. Signs weren't checked, and many of the measured values were read from abstracts or from others' tables. Another 8 measured centres have no finished calculation.", "known_error": "In tests in HSE06 on a few centres, the largest coupling of the atom with the most spin changed by up to 7% in a cell twice as large (5 centres, in SiC, AlN, Si₃N₄ and HfO₂), by up to 3% with a higher cutoff and finer grids (9 centres), and by under 1% when relaxed further (10). In the first two of those tests, weaker couplings changed by up to 11% and 6%. All of those were at the Γ point. For five more centres in smaller cells of InGaZnO₄, In₂O₃ and ZnO, three of them at a mean-value point, the higher cutoff and finer grids changed none by over 4%. In narrower gaps the spin reaches further, and the errors are larger: for Se⁺ in Si, in PBEsol, 512 sites on a mesh changed the nearest Si's coupling by about 20%, and a weaker one by over a factor of two. Each PAW file was tested on a few small radicals or free ions, against all-electron X2C in PySCF in the same functional, with the coupling's operator by our own code. Each isotope below has VASP's error in a for the worst test with s-like spin, and for the worst with pure p or d spin, whose a comes from polarisation alone, where there was such a test. Those errors are percentages of the all-electron HSE06 value, and a positive one lies on the side away from zero. With p or d spin, much of r²SCAN's and PBEsol's difference from HSE06 in a is this error in the core's treatment, so b and the atoms' spins compare the functionals more fairly. The field gradients weren't tested in that way. Quadrupole couplings of B, Zn, Ga, Ge and In may be somewhat off. Searching 61 defects again, with three times the random moves, found a lower state at 7 of their 183 stable charges (4%).", "definitions": "Couplings are for H = S·A·I, with the state's whole spin S, and include the sign of the isotope's magnetic moment. The isotropic part a is the contact term. The axial part b is half of the dipolar principal value of largest size, so an axial tensor has a + 2b along its axis and a − b across it. At g = 2, 28.0 MHz splits a line by 1 mT. Vzz is the electric field gradient's principal value of largest size, and η is |Vxx − Vyy|/|Vzz|. In the methods other than HSE06, b and Vzz are from the principal values whose axes lie nearest to HSE06's. An atom's spin is the net spin, in electrons, of all the space that is nearer to it than to any other atom, so a vacancy's is shared among its neighbours. The parts by angular momentum are those within its PAW sphere, which misses much of a diffuse orbital and can take in some of a neighbour's. Places are in Å from the defect's middle. They and the axes are in the Cartesian frame of the primitive cell below. A small v is a vacancy.", "notes": ["A small a of Zr is rough, and wasn't used in finding the point group. The couplings were calculated with VASP's fine grid doubled. "], "structure_in_HSE06": {"in_words": "One La lies on an 8-fold site of Zr, with 8 O at 2.31 to 2.48 Å. One Y lies on an 8-fold site of Zr, with 8 O at 2.20 to 2.60 Å. Those two atoms are 3.70 Å apart.", "atoms_as_element_x_y_z_spin": ["La -1.67 0.00 -0.80 0.01", "Y 1.67 0.00 0.80 0.00", "O -0.48 0.01 1.28 0.02", "O 3.87 0.00 1.05 0.01", "O 1.64 -2.19 0.30 0.00", "O 1.65 2.18 0.29 0.00", "O 0.69 -0.01 -1.28 0.39", "O -3.94 0.00 -1.19 0.02", "O 1.68 -1.27 2.73 0.00", "O 1.69 1.27 2.73 0.00", "O -1.66 -2.29 -0.45 0.00", "O -1.65 2.29 -0.44 0.00", "O -1.63 1.29 -2.91 0.00", "O -1.63 -1.29 -2.91 0.00", "O -3.01 0.00 1.28 0.02", "O 3.00 -0.01 -1.44 0.45", "Si 1.65 0.00 3.73 0.00"]}, "spin_on_all_atoms_by_element": {"HSE06": {"La": 0.01, "O": 1.02, "Si": -0.02, "Y": 0.0, "Zr": -0.01}, "DD-PBE0": {"La": 0.01, "O": 1.02, "Si": -0.02, "Y": 0.0, "Zr": -0.01}, "r²SCAN": {"La": 0.01, "O": 1.02, "Si": -0.02, "Y": 0.0, "Zr": -0.01}, "PBEsol": {"La": 0.02, "O": 1.0, "Si": -0.01, "Y": 0.0, "Zr": -0.01}}, "isotopes": {"¹³⁹La": {"I": "7/2", "γ/2π_MHz/T": 6.061, "Q_barn": 0.2, "natural_abundance_percent": 99.91, "tests_on_radicals": {"with pure d spin": "none", "with s-like spin": {"all_electron_a_in_HSE06_MHz": 2920, "VASP's_error_percent": {"HSE06": -8, "r²SCAN": -11, "PBEsol": -17}}, "VASP's_error_in_b_in_HSE06_percent": -2}}, "⁸⁹Y": {"I": "1/2", "γ/2π_MHz/T": -2.095, "natural_abundance_percent": 100.0, "tests_on_radicals": {"with pure d spin": "none", "with s-like spin": {"all_electron_a_in_HSE06_MHz": -782, "VASP's_error_percent": {"HSE06": 3, "r²SCAN": 4, "PBEsol": 3}}, "VASP's_error_in_b_in_HSE06_percent": 8}}, "¹⁷O": {"I": "5/2", "γ/2π_MHz/T": -5.774, "Q_barn": -0.0256, "natural_abundance_percent": 0.038, "tests_on_radicals": {"with s-like spin": {"all_electron_a_in_HSE06_MHz": -275, "VASP's_error_percent": {"HSE06": 3, "r²SCAN": 15, "PBEsol": 6}}, "with pure p spin": {"all_electron_a_in_HSE06_MHz": -58.8, "VASP's_error_percent": {"HSE06": 5, "r²SCAN": 69, "PBEsol": 19}}, "VASP's_error_in_b_in_HSE06_percent": 2}}, "²⁹Si": {"I": "1/2", "γ/2π_MHz/T": -8.465, "natural_abundance_percent": 4.6832, "tests_on_radicals": {"with s-like spin": {"all_electron_a_in_HSE06_MHz": -416, "VASP's_error_percent": {"HSE06": 1, "r²SCAN": -5, "PBEsol": 2}}, "with pure p spin": {"all_electron_a_in_HSE06_MHz": -145, "VASP's_error_percent": {"HSE06": 3, "r²SCAN": -15, "PBEsol": 8}}, "VASP's_error_in_b_in_HSE06_percent": -1}}, "⁹¹Zr": {"I": "5/2", "γ/2π_MHz/T": -3.975, "Q_barn": -0.176, "natural_abundance_percent": 11.22, "tests_on_radicals": {"with pure d spin": {"all_electron_a_in_HSE06_MHz": 241, "VASP's_error_percent": {"HSE06": 16, "r²SCAN": 58}}, "with s-like spin": {"all_electron_a_in_HSE06_MHz": -255, "VASP's_error_percent": {"HSE06": -12, "r²SCAN": -9, "PBEsol": -10}}, "VASP's_error_in_b_in_HSE06_percent": 0}}}, "about_the_shells": "No symmetry was imposed on the runs. The approximate point group has those of the crystal's operations that keep the nearby atoms within 0.07 Å (0.2 Å in a flexible network, if its bonds match), and the main spins and their couplings within 15%, in HSE06 or on a mesh if one was run. Spins and tensors are averaged over it, since the supercell and its k-point often have less symmetry than the defect. Where they split like nuclei by more than that, the group found is too low. A shell is the nuclei of one element that lie about as far from the defect's middle and whose principal values match within about 5% of the largest, by symmetry or by chance. Its values are their mean, and its place, neighbours and axis are those of one of them. Only the defect's own atoms, those with the most spin and the most strongly coupled are given, and none that lies nearly as close to the defect's image in the next cell. The values are for one frozen structure, whose spin can be gathered on fewer atoms than ESR finds. A real centre that hops or tunnels between like distortions shows their average, and one on another of the host's sites may differ.", "approximate_point_group": "Cs", "shells": [{"nucleus": "¹³⁹La", "count": 1, "role": "the defect's own", "place_Å": "-1.67 0.00 -0.80", "from_the_nearest_atom_with_the_most_spin_Å": 4.71, "neighbours": "8 O at 2.31 to 2.48 Å", "spin_on_each_atom": {"HSE06": 0.013, "DD-PBE0": 0.013, "r²SCAN": 0.014, "PBEsol": 0.017}, "spin_in_its_sphere_in_HSE06": {"s": 0.002, "p": 0.014, "d": -0.003, "f": 0.001}, "isotropic_a_MHz": {"HSE06": 34.3, "DD-PBE0": 36.7, "r²SCAN": 40.2, "PBEsol": 6.78}, "axial_b_MHz": {"HSE06": 35.4, "DD-PBE0": 34.5, "r²SCAN": 43.3, "PBEsol": 44.8}, "principal_values_in_HSE06_MHz": [105, -1.86, -0.47], "axis_of_b_in_HSE06": "0.99 0.00 -0.11"}, {"nucleus": "⁸⁹Y", "count": 1, "role": "the defect's own", "place_Å": "1.67 0.00 0.80", "from_the_nearest_atom_with_the_most_spin_Å": 2.6, "neighbours": "8 O at 2.20 to 2.60 Å", "spin_on_each_atom": {"HSE06": -0.004, "DD-PBE0": -0.004, "r²SCAN": -0.002, "PBEsol": 0.0}, "spin_in_its_sphere_in_HSE06": {"s": -0.002, "p": 0.001, "d": -0.006, "f": 0.002}, "isotropic_a_MHz": {"HSE06": 8.67, "DD-PBE0": 8.93, "r²SCAN": 4.82, "PBEsol": 3.76}, "axial_b_MHz": {"HSE06": -1.94, "DD-PBE0": -1.93, "r²SCAN": -1.98, "PBEsol": -1.97}, "principal_values_in_HSE06_MHz": [11.3, 9.91, 4.8], "axis_of_b_in_HSE06": "0.97 0.00 0.25"}, {"nucleus": "¹⁷O", "count": 1, "role": "the one with the most spin in HSE06", "place_Å": "3.00 -0.01 -1.44", "neighbours": "1 Si at 1.62 Å, 1 Zr at 2.17 Å and 1 Y at 2.60 Å", "spin_on_each_atom": {"HSE06": 0.449, "DD-PBE0": 0.456, "r²SCAN": 0.358, "PBEsol": 0.308}, "spin_in_its_sphere_in_HSE06": {"s": 0.007, "p": 0.387}, "isotropic_a_MHz": {"HSE06": -32.2, "DD-PBE0": -32.2, "r²SCAN": -45.1, "PBEsol": -14.0}, "core's_part_of_a_in_HSE06_MHz": 62.5, "axial_b_MHz": {"HSE06": -73.8, "DD-PBE0": -75.0, "r²SCAN": -58.7, "PBEsol": -48.7}, "principal_values_in_HSE06_MHz": [-180, 42.2, 41.0], "axis_of_b_in_HSE06": "0.79 0.00 -0.61", "quadrupole_coupling_eQVzz/h_MHz": {"HSE06": -7.96, "DD-PBE0": -8.12, "r²SCAN": -5.71, "PBEsol": -4.59}, "η_in_HSE06": 0.83}, {"nucleus": "¹⁷O", "count": 1, "place_Å": "0.69 -0.01 -1.28", "from_the_nearest_atom_with_the_most_spin_Å": 2.31, "neighbours": "1 Si at 1.60 Å, 1 Y at 2.29 Å and 1 La at 2.41 Å", "spin_on_each_atom": {"HSE06": 0.391, "DD-PBE0": 0.395, "r²SCAN": 0.326, "PBEsol": 0.284}, "spin_in_its_sphere_in_HSE06": {"s": 0.006, "p": 0.339}, "isotropic_a_MHz": {"HSE06": -20.4, "DD-PBE0": -20.0, "r²SCAN": -35.3, "PBEsol": -9.19}, "core's_part_of_a_in_HSE06_MHz": 54.8, "axial_b_MHz": {"HSE06": -64.7, "DD-PBE0": -65.6, "r²SCAN": -53.9, "PBEsol": -45.0}, "principal_values_in_HSE06_MHz": [-150, 44.8, 43.7], "axis_of_b_in_HSE06": "0.93 0.00 0.37", "quadrupole_coupling_eQVzz/h_MHz": {"HSE06": -7.02, "DD-PBE0": -7.14, "r²SCAN": -5.29, "PBEsol": -4.29}, "η_in_HSE06": 0.74}, {"nucleus": "²⁹Si", "count": 1, "place_Å": "1.75 0.00 -2.47", "from_the_nearest_atom_with_the_most_spin_Å": 1.62, "neighbours": "4 O at 1.60 to 1.62 Å", "spin_on_each_atom": {"HSE06": -0.019, "DD-PBE0": -0.019, "r²SCAN": -0.015, "PBEsol": -0.009}, "spin_in_its_sphere_in_HSE06": {"s": -0.004, "p": -0.011, "d": -0.005}, "isotropic_a_MHz": {"HSE06": 31.6, "DD-PBE0": 32.2, "r²SCAN": 25.8, "PBEsol": 20.1}, "axial_b_MHz": {"HSE06": -0.32, "DD-PBE0": -0.34, "r²SCAN": -0.02, "PBEsol": -0.05}, "principal_values_in_HSE06_MHz": [32.0, 31.8, 30.9], "axis_of_b_in_HSE06": "0.99 0.00 -0.11"}, {"nucleus": "¹⁷O", "count": 2, "place_Å": "4.98 -1.21 -2.73", "from_the_nearest_atom_with_the_most_spin_Å": 2.66, "neighbours": "1 Si at 1.63 Å and 2 Zr at 2.14 to 2.29 Å", "spin_on_each_atom": {"HSE06": 0.031, "DD-PBE0": 0.03, "r²SCAN": 0.035, "PBEsol": 0.036}, "spin_in_its_sphere_in_HSE06": {"s": 0.001, "p": 0.028}, "isotropic_a_MHz": {"HSE06": -3.93, "DD-PBE0": -3.9, "r²SCAN": -5.04, "PBEsol": -2.25}, "core's_part_of_a_in_HSE06_MHz": 4.61, "axial_b_MHz": {"HSE06": -5.66, "DD-PBE0": -5.55, "r²SCAN": -6.05, "PBEsol": -5.8}, "principal_values_in_HSE06_MHz": [-15.3, 1.85, 1.6], "axis_of_b_in_HSE06": "0.88 -0.28 -0.38", "quadrupole_coupling_eQVzz/h_MHz": {"HSE06": -2.63, "DD-PBE0": -2.64, "r²SCAN": -2.47, "PBEsol": -2.4}, "η_in_HSE06": 0.7}, {"nucleus": "¹⁷O", "count": 1, "place_Å": "-3.94 0.00 -1.19", "from_the_nearest_atom_with_the_most_spin_Å": 6.94, "neighbours": "1 Si at 1.61 Å, 1 Zr at 2.17 Å and 1 La at 2.31 Å", "spin_on_each_atom": {"HSE06": 0.015, "DD-PBE0": 0.013, "r²SCAN": 0.035, "PBEsol": 0.042}, "spin_in_its_sphere_in_HSE06": {"s": 0.001, "p": 0.014}, "isotropic_a_MHz": {"HSE06": -5.54, "DD-PBE0": -5.35, "r²SCAN": -8.87, "PBEsol": -6.38}, "core's_part_of_a_in_HSE06_MHz": 2.22, "axial_b_MHz": {"HSE06": -2.72, "DD-PBE0": -2.44, "r²SCAN": -5.95, "PBEsol": -6.78}, "principal_values_in_HSE06_MHz": [-11.0, -2.84, -2.81], "axis_of_b_in_HSE06": "0.98 0.00 -0.18", "quadrupole_coupling_eQVzz/h_MHz": {"HSE06": -2.74, "DD-PBE0": -2.76, "r²SCAN": -2.4, "PBEsol": -2.27}, "η_in_HSE06": 0.51}, {"nucleus": "⁹¹Zr", "count": 1, "place_Å": "5.07 0.01 -0.79", "from_the_nearest_atom_with_the_most_spin_Å": 2.17, "neighbours": "8 O at 2.07 to 2.29 Å", "spin_on_each_atom": {"HSE06": -0.004, "DD-PBE0": -0.004, "r²SCAN": -0.004, "PBEsol": -0.002}, "spin_in_its_sphere_in_HSE06": {"p": 0.002, "d": -0.005}, "isotropic_a_MHz": {"HSE06": -2.69, "DD-PBE0": -3.08, "r²SCAN": -1.68, "PBEsol": -0.86}, "axial_b_MHz": {"HSE06": -3.43, "DD-PBE0": -3.42, "r²SCAN": -3.2, "PBEsol": -3.19}, "principal_values_in_HSE06_MHz": [-9.54, 1.09, 0.39], "axis_of_b_in_HSE06": "1.00 0.00 0.08", "quadrupole_coupling_eQVzz/h_MHz": {"HSE06": -19.9, "DD-PBE0": -20.1, "r²SCAN": -19.0, "PBEsol": -18.9}, "η_in_HSE06": 0.17}], "agreement_between_methods": {"about": "Each is against HSE06. The overlap is 1 − Σ|s − s′|/Σ(|s| + |s′|) over all atoms, and is 1 where their spins are the same. The counts and the mean are over the shells above that have a principal value of 5 MHz or more in HSE06, and the mean is of the changes' sizes, in the principal value whose axis lies nearest to that of HSE06's largest. DD-PBE0 has nearly HSE06's share of exact exchange in this host, so their agreement is little test.", "DD-PBE0": {"overlap_of_the_atoms'_spins": 0.99, "shells_with_the_same_sign_of_a": "8 of 8", "same_strongest_shell": true, "mean_change_in_the_largest_principal_value_percent": 2}, "r²SCAN": {"overlap_of_the_atoms'_spins": 0.85, "shells_with_the_same_sign_of_a": "8 of 8", "same_strongest_shell": true, "mean_change_in_the_largest_principal_value_percent": 26}, "PBEsol": {"overlap_of_the_atoms'_spins": 0.76, "shells_with_the_same_sign_of_a": "8 of 8", "same_strongest_shell": true, "mean_change_in_the_largest_principal_value_percent": 35}}, "host_crystal": {"space_group": "I4_1/amd", "primitive_cell_Å": ["3.3114 3.3114 2.9940", "-3.3114 -3.3114 2.9940", "3.3114 -3.3114 -2.9940"], "supercell_matrix": [[-3, -2, -2], [2, 0, -1], [0, -1, 2]], "nearest_image_Å": 13.8}, "run_times": ["a rough start in PBEsol or PBEsol+U, an HSE06 relaxation, and the couplings in HSE06 and then in the three other methods, in VASP (180 atoms): 13,875 s on 16 vCPUs (Intel Xeon)."]}